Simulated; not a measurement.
{"formula": "Ba2Pd5Ag5", "space_group": "Pmmm", "property": "orbital make-up of the electronic states", "method": {"name": "r²SCAN, with Löwdin's projections of the states", "program": "our DFT code", "known_error": "In our tests on 61 crystals, our DFT code and VASP agreed within 0.05 eV on a centre and 1 point on a share nine times in ten, but another choice of orbitals often changes a share by 10 to 60% of itself, and typically moves a centre by 0.1 eV, or by 0.3 for an early metal's d and 0.7 for a metal's p."}, "notes": ["Our DFT code projects the states on free atoms' orbitals, made orthogonal by Löwdin's method, and our own script averages over energy, so counts and shares are approximate.", "A shell's centre is the mean energy of the middle 80% of its filled states, over all its element's atoms, and its marks are the means around their 10% and 90% points. Its count includes its share of the bonds, so a formally empty shell has one too.", "Energies are from the Fermi level, and states are counted down to −12 eV, or −17 for Ba 5p. A shell may have gaps between its marks, so its centre is a mean and needn't be a level. Weight in a distant band can pull a mark far out, and the centre too.", "Densities of states are of both spins, and are converged to about 5%, except beside narrow peaks and in dips. Those at the Fermi level are averaged over about 0.1 eV, so beside a steep edge they take in its tail.", "The empty d shell of Ba is projected on for the shares, and not for the counts.", "The d shell of Ba is wide enough to take in part of the neighbours' states, so its weight at the Fermi level can be too high.", "These states are calculated without spin–orbit coupling, which would split Ba 5p."], "caution": "Some of these results are doubtful; see the notes after them.", "values": {"filled_shells": {"Ba 5p": {"electrons_per_atom": 6.0, "centre_eV": -13.58, "lower_mark_eV": -13.7, "upper_mark_eV": -13.0}, "Pd 4d": {"electrons_per_atom": 9.6, "centre_eV": -2.12, "lower_mark_eV": -4.1, "upper_mark_eV": -1.0}, "Ag 4d": {"electrons_per_atom": 9.9, "centre_eV": -4.72, "lower_mark_eV": -5.6, "upper_mark_eV": -3.1}}, "states_at_the_fermi_level_per_eV_per_atom": 0.22, "mean_states_per_eV_per_atom_in_ranges_from_the_fermi_level": {"−1.5 to 0 eV": 0.85, "−0.3 to 0 eV": 0.25, "0 to 0.3 eV": 0.22, "0 to 1.5 eV": 0.31}, "shares_at_the_fermi_level_percent": {"Pd 4d": 30, "Ba 5d": 12, "Ag 4d": 5, "the rest": 53}, "states_at_the_fermi_level_per_eV_per_atom_of_its_element": {"Ba 5d": 0.15, "Pd 4d": 0.15, "Ag 4d": 0.025}}, "structure": {"cell": {"a": 4.43, "b": 5.708, "c": 9.849}, "sites": [["Ba", "1a", 0, 0, 0], ["Ba", "1g", 0, 0.5, 0.5], ["Pd", "1d", 0.5, 0, 0.5], ["Pd", "4v", 0.5, 0.2484, 0.2501], ["Ag", "1f", 0.5, 0.5, 0], ["Ag", "2q", 0, 0, 0.3334], ["Ag", "2r", 0, 0.5, 0.173]], "relaxed_in": "r²SCAN", "starting_structure": "a calculated one from the Alexandria database"}, "ground_state": {"method": "r²SCAN", "program": "our DFT code", "energy_above_hull_meV_per_atom": 2, "magnetic_order": "none"}, "notes_on_the_results": {"notes": ["Within 1.5 eV of the Fermi level the density of states, per eV and atom and averaged over about 0.1 eV, is highest (2.08) at the lower end of that range. Within 1.5 eV of the Fermi level it is lowest (0.22) at the Fermi level.", "The rest of the states lies in shells that aren't named, such as most elements' outer s, or in no orbital, as between the atoms. At the Fermi level it is so large that the named shells are a poor description. Most metals' empty p shells aren't projected on, so their neighbours' counts and shares take in part of that weight."]}, "run_times": {"this_property": ["Our DFT code, r²SCAN single point with density of states, 2 runs (12 atoms, 192 k-points, 1,260-point k-mesh for the density of states): 38 to 48 s each on 16 vCPUs (AMD EPYC).", "Of these, the runs added for the analysis of the shells (methods run: r²SCAN) used 13 vCPU-minutes.", "Of these, the runs added for the analysis of the Fermi level (methods run: r²SCAN) used 10 vCPU-minutes.", "A calculation may also rest on runs that weren't added for it."]}}